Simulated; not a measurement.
{"conductor": "NiAl (CsCl type)", "space_group": "Pm-3m (221)", "shape": "a free-standing (111) film with both faces ending in Al", "atoms_in_the_bare_cut's_repeat": "Al3Ni2", "nominal_thickness_nm_at_r²SCAN's_lattice": 0.41, "series": ["The (111) films of NiAl (CsCl type) with both faces ending in Al"], "about": "The ballistic conductance counts the channels that are open along the current, with the atoms at rest. It's the most that this perfect periodic structure could pass, with ideal contacts, and isn't a resistivity: a real line conducts far less once it's longer than a mean free path, and roughness can scatter its surface's states most.", "method": "Plane-wave PAW DFT in VASP, in r²SCAN, PBEsol and RPBE, at 450 eV, with the datasets Al and Ni, about 15 Å of vacuum and no dipole correction. The structure is r²SCAN's, and in PBEsol and RPBE it's scaled evenly to that method's own bulk volume, without being relaxed again. The self-consistent run, which gives the work function, has a Gaussian smearing of 0.06 eV, and k-points that span 60 Å or more. In its fixed potential we took the bands and their slopes at 547 k-points in r²SCAN, on a mesh that is 4 times as fine near the Fermi level. Our own script then continued each level linearly across its cell of that mesh, found the chemical potential at 300 K, and averaged the number of open channels over the electrons' energies. The bulk's values are calculated likewise, along the same direction. The nominal thickness is that of a layer that holds the conductor's atoms at the bulk's mean volume for an atom. The excess energy is at 0 K, over as much of the bulk crystal as its atoms make, with the rest as Al metal. That is a lower bound, as the conductor may form a richer compound before it can stand beside that element. 1 fΩ m² is 10⁻¹⁵ Ω m², and one quantum is 77.5 µS.", "structure_found_by": "It's a flat cut through the crystal. It keeps r²SCAN's bulk lattice along its plane, in the shortest repeat. PBEsol relaxed all its atoms, both as cut and from a shaken start with no symmetry. The shaken one ended no lower, to within 4 meV, so r²SCAN then relaxed the other. Longer repeats and other packings weren't searched, so it needn't be the lowest form, and a real film might reconstruct or break up. r²SCAN's relaxation has 0.1 eV of smearing, and k-points that span 40 Å or more. With those it also tried a start with parallel moments and one with mixed signs. No moment of 0.1 μB stayed that lowers the cell by 3 meV, so the final runs start with no spin.", "tests": "Our sums gave free electrons' exact conductance within 1% in one, two and three dimensions, but they can miscount at a node or a small gap, usually upwards, unless the mesh there is very fine. Several metals' bulk conductances are within about 1% of those that a second code, our DFT code, gave by another method, and CoSi's and CuAl2's within 3%. A finer mesh moved most tested bulks' by at most about 1%. In seven films, of Cu, Ru, Mo, NiAl, MoP, CoSi and NbAs, a cutoff of 600 eV, 5 Å more vacuum, denser k-points or a finer mesh for the bands moved r²SCAN's conductance by at most 1.1%, its excess energy by 0.4% and its work function by 0.03 eV (0.7%). ", "lab_check": "The conductance hasn't been checked against measurements. The work functions missed our check, on 24 clean faces of ten elements, in films of 1.5 nm or more, against Derry, Kern and Worth's recommended values (as arXiv:1902.07811 quotes them). On average r²SCAN's were 0.28 eV (5.9%) off, PBEsol's 0.20 eV (4.2%) and RPBE's 0.41 eV (8.7%), mostly too low, where our mark was 5%. Their changes between faces were 38 to 43% off, against a mark of 35%, though about 89% had the right sign.", "results": {"r²SCAN": {"ballistic_conductance_along": {"[10-1]": {"in_quanta_of_2e2_over_h_per_nm_of_width": 4.94, "per_area_of_the_cross_section_per_fOhm_m2": 0.927, "the_bulk's_per_fOhm_m2": 1.03, "over_the_bulk's": 0.902, "quanta_with_the_chemical_potential_shifted_by_eV": {"-0.2": 6.23, "-0.1": 5.72, "+0.1": 4.12, "+0.2": 3.11}, "conductivity_over_the_bulk's_if_all_states_had_one_lifetime": 0.926}, "[1-21]": {"in_quanta_of_2e2_over_h_per_nm_of_width": 4.92, "per_area_of_the_cross_section_per_fOhm_m2": 0.922, "the_bulk's_per_fOhm_m2": 1.05, "over_the_bulk's": 0.881, "quanta_with_the_chemical_potential_shifted_by_eV": {"-0.2": 6.11, "-0.1": 5.66, "+0.1": 4.11, "+0.2": 3.11}, "conductivity_over_the_bulk's_if_all_states_had_one_lifetime": 0.926}}, "density_of_states_at_the_chemical_potential_per_eV_and_atom_of_the_conductor": 0.337, "the_bulk's_density_of_states": 0.391, "work_function_eV": 4.55, "excess_energy_eV_per_atom": 0.55, "excess_energy_per_nominal_surface_J_m2": 1.55}, "PBEsol": {"lengths_scaled_by": 1.0003, "ballistic_conductance_along": {"[10-1]": {"in_quanta_of_2e2_over_h_per_nm_of_width": 4.96, "per_area_of_the_cross_section_per_fOhm_m2": 0.93, "the_bulk's_per_fOhm_m2": 1.03, "over_the_bulk's": 0.901, "quanta_with_the_chemical_potential_shifted_by_eV": {"-0.2": 6.23, "-0.1": 5.76, "+0.1": 4.11, "+0.2": 3.16}, "conductivity_over_the_bulk's_if_all_states_had_one_lifetime": 0.928}, "[1-21]": {"in_quanta_of_2e2_over_h_per_nm_of_width": 4.94, "per_area_of_the_cross_section_per_fOhm_m2": 0.927, "the_bulk's_per_fOhm_m2": 1.05, "over_the_bulk's": 0.884, "quanta_with_the_chemical_potential_shifted_by_eV": {"-0.2": 6.12, "-0.1": 5.71, "+0.1": 4.12, "+0.2": 3.17}, "conductivity_over_the_bulk's_if_all_states_had_one_lifetime": 0.928}}, "density_of_states_at_the_chemical_potential_per_eV_and_atom_of_the_conductor": 0.343, "the_bulk's_density_of_states": 0.401, "work_function_eV": 4.49, "excess_energy_eV_per_atom": 0.561, "excess_energy_per_nominal_surface_J_m2": 1.58}, "RPBE": {"lengths_scaled_by": 1.0186, "ballistic_conductance_along": {"[10-1]": {"in_quanta_of_2e2_over_h_per_nm_of_width": 4.95, "per_area_of_the_cross_section_per_fOhm_m2": 0.911, "the_bulk's_per_fOhm_m2": 0.997, "over_the_bulk's": 0.914, "quanta_with_the_chemical_potential_shifted_by_eV": {"-0.2": 5.99, "-0.1": 5.69, "+0.1": 4.15, "+0.2": 3.33}, "conductivity_over_the_bulk's_if_all_states_had_one_lifetime": 0.948}, "[1-21]": {"in_quanta_of_2e2_over_h_per_nm_of_width": 4.93, "per_area_of_the_cross_section_per_fOhm_m2": 0.908, "the_bulk's_per_fOhm_m2": 1.01, "over_the_bulk's": 0.895, "quanta_with_the_chemical_potential_shifted_by_eV": {"-0.2": 5.88, "-0.1": 5.64, "+0.1": 4.16, "+0.2": 3.35}, "conductivity_over_the_bulk's_if_all_states_had_one_lifetime": 0.948}}, "density_of_states_at_the_chemical_potential_per_eV_and_atom_of_the_conductor": 0.36, "the_bulk's_density_of_states": 0.425, "work_function_eV": 4.35, "excess_energy_eV_per_atom": 0.477, "excess_energy_per_nominal_surface_J_m2": 1.3}}, "agreement_on_the_conductance_per_area": {"[10-1]": {"range_across_methods_as_percent_of_their_mean": 2, "it_is": "below the bulk's in every method"}, "[1-21]": {"range_across_methods_as_percent_of_their_mean": 2, "it_is": "below the bulk's in every method"}}, "inside_the_film": {"about": "In r²SCAN. The shares of the conductance along [10-1] weigh each state by its projections on the atoms' spheres, which favour d orbitals.", "layers": 5, "spacings_of_the_top_layers_in_the_bulk_and_here_A": [[0.826, 0.829], [0.826, 0.776], [0.826, 0.776]], "percent_of_the_conductance_by_layer_from_the_top": [["Al", 7.5], ["Ni", 40.0], ["Al", 5.1], ["Ni", 40.0], ["Al", 7.5]]}, "structure_in_r²SCAN": {"repeat_A": [[4.0469, 0.0, 0.0], [2.0235, 3.5047, 0.0]], "currents'_directions": {"[10-1]": [1.0, 0.0, 0.0], "[1-21]": [0.0, -1.0, 0.0]}, "atoms_A": [["Al", 4.047, 2.336, 7.545], ["Ni", 0.0, 0.0, 8.374], ["Al", 2.023, 1.168, 9.15], ["Ni", 4.047, 2.336, 9.926], ["Al", 0.0, 0.0, 10.755]]}, "run_times": ["r²SCAN relaxation of a bulk crystal, in VASP, 4 runs (1 to 2 atoms): 11 to 28 s each on 16 vCPUs (AMD EPYC).", "r²SCAN bands of a bulk crystal, in VASP (2 atoms): 209 s on 16 vCPUs (AMD EPYC).", "PBEsol relaxation of a bulk crystal, in VASP, 4 runs (1 to 2 atoms): 6 to 8 s each on 16 vCPUs (AMD EPYC).", "PBEsol bands of a bulk crystal, in VASP (2 atoms): 84 s on 16 vCPUs (AMD EPYC).", "RPBE relaxation of a bulk crystal, in VASP, 4 runs (1 to 2 atoms): 6 to 10 s each on 16 vCPUs (AMD EPYC).", "RPBE bands of a bulk crystal, in VASP (2 atoms): 85 s on 16 vCPUs (AMD EPYC).", "PBEsol relaxation of a film, in VASP, 2 runs (5 atoms): 35 to 98 s each on 16 vCPUs (AMD EPYC).", "r²SCAN relaxation of a film, in VASP (5 atoms): 41 s on 16 vCPUs (AMD EPYC).", "r²SCAN single point of a film, in VASP, 2 runs (5 atoms): 104 to 116 s each on 16 vCPUs (Intel Xeon).", "r²SCAN bands of a film, in VASP (5 atoms): 536 s on 16 vCPUs (AMD EPYC).", "r²SCAN single point of a bulk crystal, in VASP, 2 runs (1 to 2 atoms): 20 to 50 s each on 16 vCPUs (AMD EPYC, Intel Xeon).", "PBEsol bands of a film, in VASP (5 atoms): 460 s on 16 vCPUs (Intel Xeon).", "PBEsol single point of a bulk crystal, in VASP, 2 runs (1 to 2 atoms): 5 to 26 s each on 16 vCPUs (AMD EPYC, Intel Xeon).", "RPBE bands of a film, in VASP (5 atoms): 509 s on 16 vCPUs (AMD EPYC).", "RPBE single point of a bulk crystal, in VASP, 2 runs (1 to 2 atoms): 25 to 37 s each on 16 vCPUs (AMD EPYC, Intel Xeon)."]}